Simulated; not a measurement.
{"series": "Guests making the same hops into vacancies of amorphous Ir₄₅Ta₅₅, in which only the guest changes", "guest": "V", "host": "amorphous Ir₄₅Ta₅₅", "what": "One V atom on a site of Ir or Ta, hopping into a vacancy of that site's element beside it. A real glass needn't diffuse by vacancies, which can close up, above all when it's warm.", "method": "Plane-wave PAW DFT in our DFT code, in neutral cells at the host's own lattice, with a Gaussian smearing of 0.1 eV and no vibrational terms. r²SCAN relaxed the atoms to about 0.025 eV/Å, and ran climbing-image elastic bands to 0.06, at the one k-point (¼, ¼, ¼) and without the program's default test that a top has only one unstable direction. Its energies are single points with a search for lower electronic states, on a shifted 2×2×2 mesh, with a smooth cutoff centred on 570 eV, and are extrapolated to no smearing. PBEsol and RPBE have the same structures, scaled to the host's volume in that functional, with no relaxation or search of their own, so a very low barrier can come out negative. They start from r²SCAN's state, or for a foreign guest from V to Ni afresh, with a moment on it.", "search": "The learned potential PET-MAD-S 1.6 tried 24 random vacancies, each with up to three of its nearest like atoms. 20 stayed open at both ends of a hop with a barrier, and each took its easiest such hop. r²SCAN ran 12 of them for the host's own atom, and these are among those that it confirmed. So they aren't a fair sample of all its sites, and probably favour that atom over a guest. A guest starts from that atom's band. The potential also relaxed three bowed paths for it, and r²SCAN ran the lowest that went another way, if that was about as low. Other neighbours' hops, and the vacancy's way back round the guest, weren't tried.", "definitions": "The substitution energy is that of exchanging a host atom for the guest, with both elements as reservoirs. It and the binding count from any lower state to which the host relaxed once its atom was put back (host_settled_by_eV). A vacancy's formation energy is against its own element too. The binding is positive where the guest makes the vacancy cheaper to form. The barrier is the path's top over its start. The activation over the host's own atom is the guest's barrier, less that atom's on the same hop and less the binding. An element's reference is its crystal, relaxed in each functional: body-centred cubic V; face-centred cubic Ir; body-centred cubic Ta. A rate is (kT/h) exp(−barrier/kT), with that prefactor assumed, for a guest that is already at the start. It ignores the hop back, and so is no rate of diffusion. Neighbours lie within 0.45 Å of the sum of the two covalent radii. Charges and volumes are Bader's, and are null where the program warned of unstable basins at or beside the guest, and for Be, whose charges proved erratic. Moments are Hirshfeld's, and in a host that is otherwise no magnet a small one on the cell alone may be an artefact. atoms_near lists those within 3.6 Å of the guest, by their x, y and z from it in Å. band is at the one k-point, and gives each image's distance of the guest from its start in Å, and its energy in eV. Of the other bands, an unfinished one was usually stopped as too high, so its top is no saddle, and one to no well ends under 0.05 eV below its top. band's_warnings are the program's own codes. estimated_change_at_a_relaxed_volume_eV comes from the pressures and the bulk modulus, and isn't included in any value.", "lab_check": "This missed its check. In 14 cases in glasses of metals alone, changes between guests in the main method's mean activation over the host's own atom were set against those in measured activation energies of diffusion (Hahn et al., 1987; Dörner and Mehrer, 1991; Sharma et al., 1994; Faupel et al., 2003). They were off by a mean of 0.28 eV, or 99% of their measured size, and 3 of the 6 over 0.3 eV had the right sign. No barrier, binding, substitution energy or vacancy's energy was checked by itself.", "known_errors": "Sites differ, and one guest's barriers in one host scatter by a median 60% of their mean. A missed path leaves a barrier too high. Twice as many bowed paths from another seed moved 48 barriers by a mean of 0.000 eV (0.0% of their mean size). Going from the one k-point to the mesh moved 1309 barriers of voids and vacancies by a mean of 0.05 eV (5% of their mean size), and a 3×3×3 mesh then moved 16 voids' barriers by a mean of 0.02 eV (1% of their mean size). VASP's r²SCAN, on the same structures, differed from 23 barriers by a mean of 0.005 eV (0.5% of their mean size). The test of a top's order left 13 voids' barriers unchanged, 12 of them in metallic glasses. Three more, in trial cells of nitrides, gave no comparison, as the repeat found a lower start. No larger cell was tried.", "the_host": {"cells": "3 periodic cells with no surface, chosen from four or five for a low energy and no strong Bragg peak, though so small a cell can be partly ordered or demixed. Learned potentials quenched them from the melt (NEP89, under 1 GPa, at about 40 and 100 K/ps; PET-MAD-S 1.6 at about 70 K/ps). The learned PET-MAD-S 1.6 annealed each briefly and kept whichever of 630 or more local disturbances, swaps of unlike atoms among them, lowered it, and r²SCAN relaxed it to about zero stress. Such a glass can still settle further, and a deposited film can be more porous, less pure or crystalline.", "atoms_in_a_cell": {"Ir": 45, "Ta": 55}, "in_r²SCAN_without_spin": {"density_g_cm3": 18.39, "one_cell's_rough_bulk_modulus_GPa": 260, "states_at_the_Fermi_level_per_eV_and_atom": 0.63, "mean_Bader_charges_e": {"Ir": -1.43, "Ta": 1.17}}}, "over_the_hops": {"on_Ir_sites": {"substitution_energy_eV": {"count": 2, "mean": {"r²SCAN": 0.8, "PBEsol": 0.71, "RPBE": 0.73}, "r²SCAN's_range": [0.79, 0.81], "r²SCAN's_standard_error": 0.01, "methods'_agreement_beyond_0.05_eV": {"on_each_member's_sign": {"agree": 2, "disagree": 0}, "on_each_pair's_order": {"agree": 0, "disagree": 0, "too_close_to_tell": 1}}}, "binding_to_the_vacancy_eV": {"count": 2, "mean": {"r²SCAN": -0.34, "PBEsol": -0.39, "RPBE": -0.35}, "r²SCAN's_range": [-0.39, -0.3], "r²SCAN's_standard_error": 0.04, "methods'_agreement_beyond_0.05_eV": {"on_each_member's_sign": {"agree": 2, "disagree": 0}, "on_each_pair's_order": {"agree": 0, "disagree": 0, "too_close_to_tell": 1}}}, "barrier_eV": {"count": 2, "mean": {"r²SCAN": 0.79, "PBEsol": 0.91, "RPBE": 0.79}, "r²SCAN's_range": [0.31, 1.27], "r²SCAN's_standard_error": 0.48, "methods'_agreement_beyond_0.05_eV": {"on_each_member's_sign": {"agree": 2, "disagree": 0}, "on_each_pair's_order": {"agree": 1, "disagree": 0}}}, "activation_over_the_host's_own_atom_eV": {"count": 2, "mean": {"r²SCAN": 0.07, "PBEsol": 0.15, "RPBE": 0.15}, "r²SCAN's_range": [-0.2, 0.34], "r²SCAN's_standard_error": 0.27, "methods'_agreement_beyond_0.05_eV": {"on_each_member's_sign": {"agree": 2, "disagree": 0}, "on_each_pair's_order": {"agree": 1, "disagree": 0}}}}, "on_Ta_sites": {"substitution_energy_eV": {"count": 2, "mean": {"r²SCAN": -0.28, "PBEsol": -0.22, "RPBE": -0.22}, "r²SCAN's_range": [-0.35, -0.2], "r²SCAN's_standard_error": 0.08, "methods'_agreement_beyond_0.05_eV": {"on_each_member's_sign": {"agree": 2, "disagree": 0}, "on_each_pair's_order": {"agree": 1, "disagree": 0}}}, "binding_to_the_vacancy_eV": {"count": 2, "mean": {"r²SCAN": -0.61, "PBEsol": -0.65, "RPBE": -0.59}, "r²SCAN's_range": [-0.69, -0.54], "r²SCAN's_standard_error": 0.07, "methods'_agreement_beyond_0.05_eV": {"on_each_member's_sign": {"agree": 2, "disagree": 0}, "on_each_pair's_order": {"agree": 1, "disagree": 0}}}, "barrier_eV": {"count": 2, "mean": {"r²SCAN": 0.61, "PBEsol": 0.73, "RPBE": 0.67}, "r²SCAN's_range": [0.22, 1.01], "r²SCAN's_standard_error": 0.39, "methods'_agreement_beyond_0.05_eV": {"on_each_member's_sign": {"agree": 2, "disagree": 0}, "on_each_pair's_order": {"agree": 1, "disagree": 0}}}, "activation_over_the_host's_own_atom_eV": {"count": 2, "mean": {"r²SCAN": 0.68, "PBEsol": 0.93, "RPBE": 0.75}, "r²SCAN's_range": [0.61, 0.75], "r²SCAN's_standard_error": 0.07, "methods'_agreement_beyond_0.05_eV": {"on_each_member's_sign": {"agree": 2, "disagree": 0}, "on_each_pair's_order": {"agree": 0, "disagree": 0, "too_close_to_tell": 1}}}}}, "hops": [{"hop": 1, "cell": 1, "between_sites_of": "Ta", "barrier_eV": {"r²SCAN": 0.22, "PBEsol": 0.37, "RPBE": 0.29}, "end_over_start_eV": {"r²SCAN": -0.16, "PBEsol": -0.2, "RPBE": -0.12}, "substitution_energy_eV": {"r²SCAN": -0.35, "PBEsol": -0.29, "RPBE": -0.28}, "binding_to_the_vacancy_eV": {"r²SCAN": -0.69, "PBEsol": -0.78, "RPBE": -0.69}, "activation_over_the_host's_own_atom_eV": {"r²SCAN": 0.61, "PBEsol": 0.94, "RPBE": 0.71}, "barrier_of_the_host's_own_atom_eV": {"r²SCAN": 0.3, "PBEsol": 0.21, "RPBE": 0.27}, "vacancy's_formation_energy_with_no_guest_eV": {"r²SCAN": 1.76, "PBEsol": 1.9, "RPBE": 1.63}, "log10_of_the_hop's_rate_per_s": {"100 °C": {"r²SCAN": 9.9, "PBEsol": 7.8, "RPBE": 9.0, "spread": 2.1}, "400 °C": {"r²SCAN": 11.5, "PBEsol": 10.3, "RPBE": 11.0, "spread": 1.2}}, "in_r²SCAN": {"with_no_vacancy": {"distance_from_the_site_Å": 0.1, "neighbours": {"Ir": {"count": 6, "shortest_Å": 2.52, "mean_Å": 2.71}, "Ta": {"count": 6, "shortest_Å": 2.59, "mean_Å": 2.89}}, "charge_e": 0.93, "volume_Å³": 10.0, "moment_μB": 0.7, "cell's_moment_μB": 0.8, "moment's_size_in_each_method_μB": {"r²SCAN": 0.7, "PBEsol": 0.0, "RPBE": 0.0}}, "at_the_start": {"neighbours": {"Ir": {"count": 6, "shortest_Å": 2.57, "mean_Å": 2.76}, "Ta": {"count": 6, "shortest_Å": 2.81, "mean_Å": 3.19}}, "charge_e": 1.07, "volume_Å³": 11.6, "moment_μB": 1.4, "cell's_moment_μB": 1.6, "moment's_size_in_each_method_μB": {"r²SCAN": 1.5, "PBEsol": 0.1, "RPBE": 0.9}, "atoms_near": "Ir -0.52 1.66 1.90; Ir 1.14 1.69 -1.59; Ir -0.31 -0.97 2.52; Ta -1.54 -2.26 0.63; Ir 1.24 -2.44 -0.78; Ta 2.72 -0.17 -0.85; Ta -2.79 0.39 0.55; Ir -1.36 2.43 -0.71; Ir 2.05 1.95 0.86; Ta 2.37 -0.11 2.32"}, "at_the_top": {"neighbours": {"Ir": {"count": 6, "shortest_Å": 2.59, "mean_Å": 2.91}, "Ta": {"count": 4, "shortest_Å": 2.78, "mean_Å": 2.96}}, "charge_e": 1.04, "volume_Å³": 12.4, "moment_μB": 2.0, "cell's_moment_μB": 2.2, "moment's_size_in_each_method_μB": {"r²SCAN": 2.0, "PBEsol": 1.2, "RPBE": 1.6}, "atoms_near": "Ir 1.59 1.82 -0.92; Ir -0.92 2.61 -0.13; Ta -1.12 -2.19 1.30; Ta -2.42 0.50 1.31; Ir 1.68 -2.34 -0.17; Ir -0.10 1.68 2.42; Ir -2.71 -1.22 -0.72; Ta 3.11 -0.06 -0.20; Ta -0.68 -2.68 -1.50; Ir 0.18 -0.90 3.10; Ir -2.78 1.29 -1.68; Ir -0.20 2.10 -2.79"}, "moving_most_across_the_top": "the guest", "at_the_end": {"neighbours": {"Ir": {"count": 7, "shortest_Å": 2.54, "mean_Å": 2.82}, "Ta": {"count": 5, "shortest_Å": 2.88, "mean_Å": 3.19}}, "charge_e": 1.15, "volume_Å³": 11.6, "moment_μB": 1.7, "cell's_moment_μB": 1.5, "moment's_size_in_each_method_μB": {"r²SCAN": 1.7, "PBEsol": 0.5, "RPBE": 1.2}}, "jump_Å": 1.79, "neighbours_left_behind": 5, "other_atoms_that_moved_over_1_Å": [], "band": [[0.0, 0.0], [0.2, 0.05], [0.5, 0.15], [0.8, 0.23], [1.2, 0.11], [1.6, -0.09], [1.8, -0.15]], "moved_with_spin": true, "rise_in_the_cell's_pressure_from_start_to_top_GPa": -0.06, "estimated_change_at_a_relaxed_volume_eV": {"barrier": -0.01}}}, {"hop": 2, "cell": 1, "between_sites_of": "Ta", "barrier_eV": {"r²SCAN": 1.01, "PBEsol": 1.08, "RPBE": 1.06}, "end_over_start_eV": {"r²SCAN": 0.34, "PBEsol": 0.54, "RPBE": 0.51}, "substitution_energy_eV": {"r²SCAN": -0.2, "PBEsol": -0.16, "RPBE": -0.16}, "binding_to_the_vacancy_eV": {"r²SCAN": -0.54, "PBEsol": -0.51, "RPBE": -0.49}, "activation_over_the_host's_own_atom_eV": {"r²SCAN": 0.75, "PBEsol": 0.91, "RPBE": 0.8}, "barrier_of_the_host's_own_atom_eV": {"r²SCAN": 0.8, "PBEsol": 0.68, "RPBE": 0.75}, "vacancy's_formation_energy_with_no_guest_eV": {"r²SCAN": 2.48, "PBEsol": 2.58, "RPBE": 2.29}, "log10_of_the_hop's_rate_per_s": {"100 °C": {"r²SCAN": -0.7, "PBEsol": -1.7, "RPBE": -1.4, "spread": 1.0}, "400 °C": {"r²SCAN": 5.6, "PBEsol": 5.1, "RPBE": 5.2, "spread": 0.5}}, "in_r²SCAN": {"with_no_vacancy": {"distance_from_the_site_Å": 0.1, "neighbours": {"Ir": {"count": 4, "shortest_Å": 2.62, "mean_Å": 2.74}, "Ta": {"count": 8, "shortest_Å": 2.65, "mean_Å": 2.85}}, "charge_e": 0.68, "volume_Å³": 10.9, "moment_μB": 0.0}, "at_the_start": {"neighbours": {"Ir": {"count": 4, "shortest_Å": 2.61, "mean_Å": 2.73}, "Ta": {"count": 7, "shortest_Å": 2.68, "mean_Å": 2.92}}, "charge_e": 0.87, "volume_Å³": 11.8, "moment_μB": 0.7, "cell's_moment_μB": 0.4, "moment's_size_in_each_method_μB": {"r²SCAN": 0.7, "PBEsol": 0.0, "RPBE": 0.0}}, "at_the_top": {"neighbours": {"Ir": {"count": 4, "shortest_Å": 2.64, "mean_Å": 2.78}, "Ta": {"count": 5, "shortest_Å": 2.86, "mean_Å": 3.07}}, "charge_e": 0.99, "volume_Å³": 12.8, "moment_μB": 1.7, "cell's_moment_μB": 1.4, "moment's_size_in_each_method_μB": {"r²SCAN": 1.7, "PBEsol": 0.7, "RPBE": 1.3}, "atoms_near": "Ir -0.05 -0.03 2.64; Ir -0.02 0.51 -2.64; Ir 2.44 0.31 -1.12; Ta -2.40 0.87 1.28; Ta 2.44 -0.60 1.49; Ta -2.49 -0.26 -1.53; Ta -1.31 2.52 -0.93; Ir 1.54 -2.69 -0.03; Ir -0.75 2.71 2.04"}, "moving_most_across_the_top": "the guest", "at_the_end": {"neighbours": {"Ir": {"count": 6, "shortest_Å": 2.6, "mean_Å": 2.97}, "Ta": {"count": 7, "shortest_Å": 2.96, "mean_Å": 3.1}}, "charge_e": 1.02, "volume_Å³": 12.4, "moment_μB": 1.9, "cell's_moment_μB": 1.9, "moment's_size_in_each_method_μB": {"r²SCAN": 1.9, "PBEsol": 1.1, "RPBE": 1.5}}, "jump_Å": 2.58, "neighbours_left_behind": 7, "other_atoms_that_moved_over_1_Å": [], "band": [[0.0, 0.0], [0.6, 0.44], [1.3, 0.94], [1.8, 0.74], [2.3, 0.5], [2.5, 0.36], [2.6, 0.3]], "moved_with_spin": true, "rise_in_the_cell's_pressure_from_start_to_top_GPa": -0.29, "estimated_change_at_a_relaxed_volume_eV": {"barrier": -0.02}}}, {"hop": 3, "cell": 2, "between_sites_of": "Ir", "end_over_start_eV": {"r²SCAN": -0.39, "PBEsol": -0.25, "RPBE": -0.43}, "substitution_energy_eV": {"r²SCAN": 0.79, "PBEsol": 0.7, "RPBE": 0.74}, "binding_to_the_vacancy_eV": {"r²SCAN": -0.39, "PBEsol": -0.45, "RPBE": -0.36}, "activation_over_the_host's_own_atom_eV": {"r²SCAN": 0.34, "PBEsol": 0.46, "RPBE": 0.42}, "barrier_of_the_host's_own_atom_eV": {"r²SCAN": 1.31, "PBEsol": 1.44, "RPBE": 1.19}, "vacancy's_formation_energy_with_no_guest_eV": {"r²SCAN": 3.1, "PBEsol": 3.02, "RPBE": 2.92}, "log10_of_the_hop's_rate_per_s": {"100 °C": {"r²SCAN": -4.2, "PBEsol": -6.7, "RPBE": -3.9, "spread": 2.8}, "400 °C": {"r²SCAN": 3.7, "PBEsol": 2.3, "RPBE": 3.8, "spread": 1.5}}, "in_r²SCAN": {"with_no_vacancy": {"distance_from_the_site_Å": 0.2, "neighbours": {"Ir": {"count": 6, "shortest_Å": 2.56, "mean_Å": 2.77}, "Ta": {"count": 7, "shortest_Å": 2.73, "mean_Å": 2.91}}, "charge_e": 0.84, "volume_Å³": 10.4, "moment_μB": 1.1, "cell's_moment_μB": 1.2, "moment's_size_in_each_method_μB": {"r²SCAN": 1.1, "PBEsol": 0.0, "RPBE": 0.0}}, "at_the_start": {"neighbours": {"Ir": {"count": 5, "shortest_Å": 2.59, "mean_Å": 2.76}, "Ta": {"count": 7, "shortest_Å": 2.68, "mean_Å": 2.88}}, "charge_e": 0.64, "volume_Å³": 11.3, "moment_μB": 0.9, "cell's_moment_μB": 0.9, "moment's_size_in_each_method_μB": {"r²SCAN": 0.9, "PBEsol": 0.0, "RPBE": 0.0}, "atoms_near": "Ir 1.22 2.24 0.40; Ir -1.80 -1.96 0.28; Ta -0.94 -0.72 -2.40; Ta 2.56 -0.75 0.42; Ir 0.12 -1.84 1.98; Ta -2.68 0.49 -0.24; Ta 0.87 0.56 2.56; Ta 0.70 -2.70 -0.58; Ta 1.01 1.54 -2.18; Ir -1.22 1.95 1.76; Ir -1.15 2.54 -0.94"}, "at_the_top": {"neighbours": {"Ir": {"count": 4, "shortest_Å": 2.85, "mean_Å": 3.12}, "Ta": {"count": 8, "shortest_Å": 2.68, "mean_Å": 3.05}}, "charge_e": 0.57, "volume_Å³": 13.7, "moment_μB": 1.9, "cell's_moment_μB": 2.0, "moment's_size_in_each_method_μB": {"r²SCAN": 1.9, "PBEsol": 0.0, "RPBE": 0.9}, "atoms_near": "Ta -1.89 -0.81 -1.72; Ta 0.60 2.39 -1.13; Ta 0.33 -2.65 0.49; Ta 2.14 -0.50 1.63; Ir 0.61 2.36 1.47; Ir -2.32 -1.46 1.14; Ta 2.25 -1.55 -1.57; Ta -3.00 0.94 0.72; Ir -0.47 -1.54 2.91; Ir -1.69 1.70 -2.34; Ir 2.55 1.09 -2.08; Ta 0.34 0.07 -3.57; Ta 0.27 0.80 3.48; Ir -1.67 3.17 0.17"}, "moving_most_across_the_top": "the guest", "at_the_end": {"neighbours": {"Ir": {"count": 1, "shortest_Å": 2.77, "mean_Å": 2.77}, "Ta": {"count": 9, "shortest_Å": 2.52, "mean_Å": 2.78}}, "charge_e": 0.17, "volume_Å³": 13.2, "moment_μB": 0.0}, "jump_Å": 2.98, "neighbours_left_behind": 8, "other_atoms_that_moved_over_1_Å": ["Ta 1.4", "Ir 1.2"], "band": [[0.0, 0.0], [0.0, 0.11], [0.1, 0.15], [0.1, 0.26], [0.5, 0.8], [1.3, 1.32], [2.0, 1.26], [2.6, 0.86], [2.9, 0.06], [3.0, -0.1], [3.0, -0.22]], "moved_with_spin": true, "rise_in_the_cell's_pressure_from_start_to_top_GPa": 0.57, "estimated_change_at_a_relaxed_volume_eV": {"barrier": 0.03}}}, {"hop": 4, "cell": 3, "between_sites_of": "Ir", "doubts": ["Some of these results are doubtful; see the notes after them."], "barrier_eV": {"r²SCAN": 0.31, "PBEsol": 0.36, "RPBE": 0.33}, "end_over_start_eV": {"r²SCAN": 0.29, "PBEsol": 0.36, "RPBE": 0.33}, "substitution_energy_eV": {"r²SCAN": 0.81, "PBEsol": 0.71, "RPBE": 0.72}, "binding_to_the_vacancy_eV": {"r²SCAN": -0.3, "PBEsol": -0.33, "RPBE": -0.33}, "activation_over_the_host's_own_atom_eV": {"r²SCAN": -0.2, "PBEsol": -0.15, "RPBE": -0.11}, "barrier_of_the_host's_own_atom_eV": {"r²SCAN": 0.81, "PBEsol": 0.84, "RPBE": 0.77}, "vacancy's_formation_energy_with_no_guest_eV": {"r²SCAN": 2.31, "PBEsol": 2.32, "RPBE": 2.15}, "log10_of_the_hop's_rate_per_s": {"100 °C": {"r²SCAN": 8.6, "PBEsol": 8.0, "RPBE": 8.4, "spread": 0.6}, "400 °C": {"r²SCAN": 10.8, "PBEsol": 10.4, "RPBE": 10.7, "spread": 0.4}}, "in_r²SCAN": {"with_no_vacancy": {"distance_from_the_site_Å": 0.4, "neighbours": {"Ir": {"count": 4, "shortest_Å": 2.48, "mean_Å": 2.7}, "Ta": {"count": 9, "shortest_Å": 2.64, "mean_Å": 3.04}}, "charge_e": 0.86, "volume_Å³": 10.8, "moment_μB": 0.0}, "at_the_start": {"neighbours": {"Ir": {"count": 3, "shortest_Å": 2.56, "mean_Å": 2.73}, "Ta": {"count": 9, "shortest_Å": 2.6, "mean_Å": 3.04}}, "charge_e": 0.78, "volume_Å³": 12.0, "moment_μB": 1.2, "cell's_moment_μB": 1.4, "moment's_size_in_each_method_μB": {"r²SCAN": 1.2, "PBEsol": 0.0, "RPBE": 0.0}}, "at_the_top": {"neighbours": {"Ir": {"count": 3, "shortest_Å": 2.48, "mean_Å": 2.91}, "Ta": {"count": 8, "shortest_Å": 2.59, "mean_Å": 2.98}}, "charge_e": 0.75, "volume_Å³": 12.6, "moment_μB": 1.2, "cell's_moment_μB": 1.1, "moment's_size_in_each_method_μB": {"r²SCAN": 1.2, "PBEsol": 0.0, "RPBE": 0.0}}, "moving_most_across_the_top": "the guest", "at_the_end": {"neighbours": {"Ir": {"count": 2, "shortest_Å": 2.53, "mean_Å": 2.67}, "Ta": {"count": 8, "shortest_Å": 2.61, "mean_Å": 2.95}}, "charge_e": 0.73, "volume_Å³": 12.4, "moment_μB": 1.4, "cell's_moment_μB": 1.6, "moment's_size_in_each_method_μB": {"r²SCAN": 1.4, "PBEsol": 0.0, "RPBE": 0.6}}, "jump_Å": 2.0, "neighbours_left_behind": 6, "other_atoms_that_moved_over_1_Å": [], "band": [[0.0, 0.0], [0.3, 0.05], [0.6, 0.15], [1.0, 0.22], [1.3, 0.29], [1.7, 0.33], [2.0, 0.29]], "moved_with_spin": true, "rise_in_the_cell's_pressure_from_start_to_top_GPa": 0.14, "estimated_change_at_a_relaxed_volume_eV": {"barrier": 0.01}}, "notes_on_the_results": {"doubts": ["The end lies under 0.05 eV below the top, on the band or in the single points, so the guest may fall straight back."]}}], "run_times": ["r²SCAN relaxations and elastic bands in our DFT code, for a hop into a vacancy, 3 runs (99 atoms): 33 to 50 s each on one H200.", "searches for lower electronic states, and single points in r²SCAN, PBEsol and RPBE, in our DFT code, 6 runs (99 to 100 atoms): 58 to 162 s each on one H200.", "a search for paths on the learned potential PET-MAD-S 1.6, 4 runs (99 atoms): 447 to 672 s each on 4 vCPUs (AMD EPYC).", "r²SCAN relaxations and elastic bands in our DFT code, for a hop into a vacancy, 5 runs (99 atoms): 38 to 356 s each on one H100.", "searches for lower electronic states, and single points in r²SCAN, PBEsol and RPBE, in our DFT code, 9 runs (99 to 100 atoms): 60 to 190 s each on one H100.", "r²SCAN relaxations in our DFT code, of a guest on the host's site, 4 runs (100 atoms): 795 to 1,710 s each on 8 vCPUs (AMD EPYC 9755).", "r²SCAN relaxation of an element's crystal in our DFT code, 3 runs (1 atoms): 9 to 21 s each on 8 vCPUs (AMD EPYC, AMD EPYC 9755).", "PBEsol relaxation of an element's crystal in our DFT code, 3 runs (1 atoms): 7 to 16 s each on 8 vCPUs (AMD EPYC, Intel Xeon).", "RPBE relaxation of an element's crystal in our DFT code, 3 runs (1 atoms): 7 to 24 s each on 8 vCPUs (AMD EPYC, Intel Xeon)."]}